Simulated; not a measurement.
{"formula": "K2ZrTeO6", "space_group": "Fm-3m", "property": "elastic stiffness", "method": {"name": "r²SCAN, from the stresses under strains of about 1% with the atoms relaxed, at 0 K", "program": "dft", "known_error": "In our tests of r²SCAN on semiconductors and insulators without moments, the bulk modulus was typically 6% from the measured one (167 crystals), and the shear modulus 4%, mostly too high (57)."}, "notes": ["The constants are the independent ones, in Voigt's notation.", "The first three moduli are a polycrystal's, as Hill's means of Reuss's and Voigt's bounds, and they give the sound speeds and the Debye temperature. The hydrostatic bulk modulus is a single crystal's, in the limit of zero pressure. The minimum conductivity is Cahill's estimate of what vibrations alone would carry in the same solid fully disordered, at high temperature, and isn't the crystal's.", "An elastically stable crystal can still have unstable vibrations.", "The values leave out spin–orbit coupling.", "The remaining notes are on the crystal's structure and ground state.", "The gap in r²SCAN is typically 20 to 30% too narrow, by our tests."], "structure": {"cell": {"a": 8.041}, "sites": [["K", "8c", 0.25, 0.25, 0.25], ["Zr", "4a", 0, 0, 0], ["Te", "4b", 0.5, 0.5, 0.5], ["O", "24e", 0.2603, 0, 0]], "relaxed_in": "r²SCAN", "starting_structure": "a calculated one from the Open Quantum Materials Database"}, "values": {"bulk_modulus_GPa": 169, "shear_modulus_GPa": 115, "young_modulus_GPa": 281, "poisson_ratio": 0.22, "elastically_stable": true, "elastic_constants_GPa": {"C11": 369, "C12": 69.0, "C44": 95.8}, "density_g_per_cm3": 5.02, "hydrostatic_bulk_modulus_GPa": 169, "bulk_modulus_bounds_GPa": [169, 169], "shear_modulus_bounds_GPa": [112, 118], "universal_anisotropy_index": 0.25, "bulk_over_shear_modulus": 1.47, "young_moduli_along_x_y_z_GPa": [348, 348, 348], "linear_compressibilities_along_x_y_z_per_TPa": [1.97, 1.97, 1.97], "longitudinal_sound_speed_km_per_s": 8.01, "transverse_sound_speed_km_per_s": 4.78, "mean_sound_speed_km_per_s": 5.29, "debye_temperature_K": 670, "minimum_lattice_thermal_conductivity_W_per_m_K": 1.8}, "ground_state": {"method": "r²SCAN", "program": "dft", "energy_above_hull_meV_per_atom": 0, "magnetic_order": "none"}, "run_times": {"this_property": ["r²SCAN relaxation in a fixed cell for the elastic constants, 2 runs (10 atoms, 5×5×5 k-mesh, 4 steps): 23 to 28 s each on 4 vCPUs (Intel Xeon)."]}}